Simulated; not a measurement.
{"step": "Ta(Cp)* + H* → Ta* + CpH*", "abbreviations": {"CpH": "cyclopentadiene, C5H6", "Cp": "cyclopentadienyl, C5H5"}, "face": "TaSi₂(10-12)", "about": "Part of a network of reactions for the thermal atomic layer deposition of TaSi2 on itself. The slab was cut from the crystal at rev-vdW-DF2's lattice (a = 4.800, c = 6.586 Å), and is 7.6 Å thick, with its lowest 52% of atoms held and Si outermost. In rev-vdW-DF2 it had the lowest surface energy of 24 endings of 6 low-index faces that aren't polar, each in its smallest cell, at chemical potentials midway between those of the film's equilibria with its two neighbouring solids. In rev-vdW-DF2's tests of this slab with Cl, CO and an adatom, a finer k-mesh than the energies' moved an energy of adsorption by up to 0.009 eV (0.6%), a wider cell (where the site was the same) by 0.01 eV (0.7%), and more held layers by 0.06 eV (3.8%), where the percentages are of those energies' mean size.", "method": "Plane-wave PAW DFT in our DFT code. rev-vdW-DF2 made the structures and vibrations, from starts that learned potentials proposed, and r²SCAN+rVV10, optB88-vdW and RPBE are single points on those structures. optB88-vdW is close kin to rev-vdW-DF2, so their agreement shows little, and RPBE has no dispersion, so it binds large fragments too weakly. A star marks what is adsorbed. Each fragment is alone in its cell on a clean face, where a film that grows is crowded and rough. Energies are electronic, with no zero-point energy unless they say so. The slab is Ta27Si60, with its lowest 45 atoms held, in a cell of 1.53 nm² by 25 Å, with a dipole correction. Its k-mesh is 2×2 shifted for structures and 3×3 shifted for energies, which are extrapolated from a Gaussian smearing of 0.2 eV. Each energy had a search for lower electronic states. rev-vdW-DF2's also tested for a magnet, and the other methods have spin only where it found one. Wavenumbers are with the slab held still, so by the reduced mass the stretch of a bond to one of its atoms is too low, by up to about half where that atom is much the lighter. Reactants and products are each at their lowest found, and apart, from runs that aren't among those timed here. Atoms count as bonded within 1.22 times the sum of their covalent radii plus 0.1 Å, and hollows of different stacking aren't told apart.", "search": "The learned potential PET-MAD began 64 scans, and refined the lowest. Another learned potential climbed from 32 copies of the lowest tops. DFT tried 3 of the lowest paths, and a lower one may exist. Moves between sites and conformers are taken to be faster than the step. One calculator jumped between all these structures, which is the likely cause of any warning on its trajectory's energy.", "known_errors": ["Against 15 barriers of small molecules on Ru, Rh, Ir and NiAl, derived from measurements (three are those of functionals that match molecular beams, one of them RPBE), the mean absolute error was 0.41 eV (46% of the mean size) in rev-vdW-DF2, 0.50 (55%) in r²SCAN+rVV10, 0.35 (39%) in optB88-vdW and 0.16 (18%) in RPBE. On average rev-vdW-DF2 put the 7 from the gas 0.56 eV (77%) too low, the 5 splittings on the surface 0.29 eV (31%) too low and the 3 recombinations 0.28 eV (22%) too high. In rev-vdW-DF2, 29 differences between them of over 0.2 eV (0.87 on average) were 58% off, and 86% had the right sign. So rev-vdW-DF2 missed our pass mark (0.2 eV and 25%, with differences under 50% off and 85% right in sign). RPBE met it. Trends between faces are barely tested. No measured case had a halogen, a precursor or a large ligand, or was on Mo or a silicide.", "In all 26 whole reactions that were checked against tabulated enthalpies (of metal halides, carbonyls and RuO₄), all four methods put the way from the gaseous precursor to the film too far uphill, by a mean 1.6 to 1.9 eV a molecule (47% to 57% of the mean size). Their spread doesn't show this error, and how it's shared among the steps is unknown.", "A random 162 steps were searched again on PET-MAD alone, about three times as hard and from another seed. In rev-vdW-DF2 its top was over 0.1 eV lower (about 14% of a typical barrier) in 24, and that much higher in 11. Only 10 of the lower ones were converged saddles that lead to the products, and those were at most 0.5 eV lower.", "As a test of the program alone, VASP made r²SCAN+rVV10 single points on the same structures for 1099 steps of smaller fragments without spin. Its barriers differed from our DFT code's by a mean 0.004 eV (0.6% of their mean size), and by at most 0.03."], "outcome": "The top is a saddle that was converged on DFT's forces, with a negative curvature along its mode. DFT relaxations from its two sides gave the structures before and after it. Those could stop at 0.05 eV/Å, so either may be a shelf and no true minimum. It's the highest point of a path of several stages, not all of which DFT followed.", "reaction_energy_eV": {"rev-vdW-DF2": 2.39, "r²SCAN+rVV10": 2.54, "optB88-vdW": 2.37, "RPBE": 2.59, "range": "0.22 eV, 9% of their mean size (0.17 eV without RPBE)", "signs": "agree"}, "in_rev-vdW-DF2": {"apart": {"Ta(Cp)*": "Ta to 5 Si and 2 Ta", "H*": "H to 1 Si and 1 Ta", "Ta*": "Ta to 5 Si and 2 Ta", "CpH*": "C to 1 Ta (×2); C to 1 Si (×2)"}, "along_the_path": {"before": {"eV_against_the_top_on_the_structures_mesh": -0.39, "parting_Ta1–C10_Å": 2.39, "forming_C2–H12_Å": 1.1, "bonded": "Ta to 5 Si and 2 Ta; C to 1 Si; H to 1 Si"}, "top": {"eV_against_the_top_on_the_structures_mesh": 0.0, "parting_Ta1–C10_Å": 3.65, "forming_C2–H12_Å": 1.1, "bonded": "Ta to 5 Si and 2 Ta; C to 1 Si; H to 1 Si"}, "after": {"eV_against_the_top_on_the_structures_mesh": -0.73, "parting_Ta1–C10_Å": 6.68, "forming_C2–H12_Å": 1.11, "bonded": "Ta to 5 Si and 2 Ta; C to 1 Si"}}, "at_the_top": {"bonds_to_the_slab_Å": {"Ta1–Si(s)": [2.48, 2.55, 2.56, 2.66, 2.68], "Ta1–Ta(s)": [3.08, 3.17], "C4–Si(s)": [1.95], "H5–Si(s)": [1.86]}, "own_bonds_Å": {"C2–C4": 1.53, "C4–H5": 1.22, "C4–C6": 1.45, "C6–C8": 1.41, "C2–C10": 1.5, "C8–C10": 1.39}, "bader_charge_e": -0.06, "bader_charges_e": {"Ta1": 0.64, "C2": 0.02, "C4": -0.63, "C6": -0.04, "C8": -0.02, "C10": -0.13}, "work_function_eV": {"clean": 4.94, "with_it": 4.35}, "d_band_centre_of_the_bonded_atoms_when_clean_eV": 0.62, "largest_move_of_a_slab_atom_Å": 0.32, "wavenumbers_cm-1": "55i 63 91 129 154 158 193 207 247 409 518 646 713 729 794 846 909 923 947 984 1018 1053 1072 1083 1116 1200 1268 1360 1377 1425 1606 2872 2911 3092 3105 3116", "structure_Å": "Ta1 0.00 0.00 0.79; C2 3.53 -1.24 2.21; H3 4.45 -1.18 2.81; C4 3.60 -2.48 1.32; H5 2.66 -2.27 0.57; C6 3.02 -3.53 2.13; H7 3.06 -4.59 1.90; C8 2.19 -2.93 3.10; H9 1.51 -3.48 3.75; C10 2.36 -1.55 3.10; H11 1.98 -0.87 3.87; H12 3.48 -0.29 1.64; Si(s) -0.22 0.17 -1.67; Ta(s) 0.57 2.70 -0.77; Ta(s) -2.59 -0.76 -0.72; Si(s) 1.60 -1.36 -0.66; Si(s) 2.33 0.97 -0.03; Si(s) -0.73 -2.46 0.01; Si(s) -1.83 1.66 0.13; Si(s) 4.72 -2.52 -0.29"}}, "run_times": ["a search for a fragment's poses with the learned potential PET-MAD (98 atoms): 473 s on 16 vCPUs (AMD EPYC).", "a search for a step's saddles with the learned potential PET-MAD (99 atoms): 5,193 s on 16 vCPUs (AMD EPYC).", "rev-vdW-DF2 search for a saddle and its ends in our DFT code, with the learned potential PET-MAD choosing the steps (99 atoms): 5,704 s on 16 vCPUs (AMD EPYC).", "rev-vdW-DF2 relaxation of a slab in our DFT code (87 atoms): 36 s on 16 vCPUs (AMD EPYC).", "rev-vdW-DF2 single point on a slab in our DFT code, with a search for lower electronic states, 3 runs (87 to 99 atoms): 24 to 472 s each on 16 vCPUs (AMD EPYC).", "r²SCAN+rVV10 single point on a slab in our DFT code, with a search for lower electronic states, 2 runs (87 to 99 atoms): 135 to 199 s each on 16 vCPUs (AMD EPYC).", "optB88-vdW single point on a slab in our DFT code, with a search for lower electronic states, 2 runs (87 to 99 atoms): 43 to 78 s each on 16 vCPUs (AMD EPYC).", "RPBE single point on a slab in our DFT code, with a search for lower electronic states, 2 runs (87 to 99 atoms): 48 to 193 s each on 16 vCPUs (AMD EPYC, Intel Xeon).", "searches for saddles and their ends with a learned potential, and not DFT (99 atoms): 47 s on one shared H100.", "rev-vdW-DF2 force constants of an adsorbate by finite differences in our DFT code, 2 runs (99 atoms): 812 to 1,587 s each on 16 vCPUs (AMD EPYC, Intel Xeon)."]}